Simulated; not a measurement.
{"formula": "ScGa7N8", "space_group": "Cm", "property": "infrared spectrum", "method": {"name": "r²SCAN, from the harmonic vibrations at Γ and the Born charges", "program": "dft", "known_error": "In our tests of r²SCAN on 200 measured infrared and Raman lines of 41 crystals, half of the frequencies were within 1.6% and nine in ten within 7%, soft ones worst, but no intensity was compared with a measurement."}, "notes": ["By symmetry, the optical modes are 26A′ + 19A″, seen in both Raman and infrared spectra.", "Only a few kinds of bond are examined in naming a mode's motion, so it may also stretch others.", "The lines are at their harmonic, transverse frequencies. Stability away from Γ wasn't calculated. Intensities are areas, averaged over directions and for a mole of the formula as it's written. A relative one has the largest as 100. Brackets give the direction of the field that is absorbed. Only the main shares of the kinetic energy are given.", "The remaining notes are on the crystal's structure and ground state.", "The gap in r²SCAN is typically 20 to 30% too narrow, by our tests."], "values": {"infrared_active_lines": 45, "strongest_line_cm-1": 509, "its_intensity_km_per_mol": 4816, "total_intensity_km_per_mol": 15378, "highest_polar_longitudinal_frequency_cm-1": 740, "lines": [{"frequency_cm-1": 135, "symmetry": "A″ (∥ b)", "relative_intensity": 0, "raman_active": true, "kinetic_energy": "Ga 85%"}, {"frequency_cm-1": 141, "symmetry": "A′ (⊥ b)", "relative_intensity": 0, "raman_active": true, "kinetic_energy": "Ga 79%"}, {"frequency_cm-1": 143, "symmetry": "A″ (∥ b)", "relative_intensity": 0, "raman_active": true, "kinetic_energy": "Ga 76%"}, {"frequency_cm-1": 159, "symmetry": "A′ (⊥ b)", "relative_intensity": 0, "raman_active": true, "kinetic_energy": "Ga 64%, Sc 24%"}, {"frequency_cm-1": 167, "symmetry": "A″ (∥ b)", "relative_intensity": 0, "raman_active": true, "kinetic_energy": "Ga 89%"}, {"frequency_cm-1": 167, "symmetry": "A′ (⊥ b)", "relative_intensity": 0, "raman_active": true, "kinetic_energy": "Ga 91%"}, {"frequency_cm-1": 169, "symmetry": "A″ (∥ b)", "relative_intensity": 0, "raman_active": true, "kinetic_energy": "Ga 92%"}, {"frequency_cm-1": 169, "symmetry": "A′ (⊥ b)", "relative_intensity": 0, "raman_active": true, "kinetic_energy": "Ga 86%"}, {"frequency_cm-1": 171, "symmetry": "A″ (∥ b)", "relative_intensity": 0, "raman_active": true, "kinetic_energy": "Ga 88%"}, {"frequency_cm-1": 177, "symmetry": "A″ (∥ b)", "relative_intensity": 0, "raman_active": true, "kinetic_energy": "Ga 83%"}, {"frequency_cm-1": 180, "symmetry": "A′ (⊥ b)", "relative_intensity": 0, "raman_active": true, "kinetic_energy": "Ga 70%, Sc 20%"}, {"frequency_cm-1": 186, "symmetry": "A′ (⊥ b)", "relative_intensity": 0, "raman_active": true, "kinetic_energy": "Ga 77%"}, {"frequency_cm-1": 198, "symmetry": "A″ (∥ b)", "relative_intensity": 0, "raman_active": true, "kinetic_energy": "Ga 78%"}, {"frequency_cm-1": 238, "symmetry": "A′ (⊥ b)", "relative_intensity": 0, "raman_active": true, "kinetic_energy": "Ga 82%"}, {"frequency_cm-1": 300, "symmetry": "A′ (⊥ b)", "relative_intensity": 0, "raman_active": true, "kinetic_energy": "Ga 95%"}, {"frequency_cm-1": 315, "symmetry": "A′ (⊥ b)", "relative_intensity": 0, "raman_active": true, "kinetic_energy": "Ga 92%"}, {"frequency_cm-1": 325, "symmetry": "A′ (⊥ b)", "relative_intensity": 0, "raman_active": true, "kinetic_energy": "Ga 98%"}, {"frequency_cm-1": 329, "symmetry": "A″ (∥ b)", "relative_intensity": 0, "raman_active": true, "kinetic_energy": "Ga 99%"}, {"frequency_cm-1": 342, "symmetry": "A′ (⊥ b)", "relative_intensity": 0, "raman_active": true, "kinetic_energy": "Ga 69%, Sc 25%"}, {"frequency_cm-1": 352, "symmetry": "A′ (⊥ b)", "relative_intensity": 0, "raman_active": true, "kinetic_energy": "Ga 68%, Sc 29%"}, {"frequency_cm-1": 359, "symmetry": "A″ (∥ b)", "relative_intensity": 0, "raman_active": true, "kinetic_energy": "Ga 63%, Sc 31%"}, {"frequency_cm-1": 509, "symmetry": "A′ (⊥ b)", "relative_intensity": 100, "raman_active": true, "kinetic_energy": "N 84%, Ga 15%", "motion": "stretches Ga–N"}, {"frequency_cm-1": 528, "symmetry": "A′ (⊥ b)", "relative_intensity": 65, "raman_active": true, "kinetic_energy": "N 85%, Ga 15%", "motion": "stretches Ga–N"}, {"frequency_cm-1": 529, "symmetry": "A″ (∥ b)", "relative_intensity": 60, "raman_active": true, "kinetic_energy": "N 85%", "motion": "stretches Ga–N"}, {"frequency_cm-1": 542, "symmetry": "A″ (∥ b)", "relative_intensity": 19, "raman_active": true, "kinetic_energy": "N 88%", "motion": "stretches Ga–N"}, {"frequency_cm-1": 549, "symmetry": "A′ (⊥ b)", "relative_intensity": 13, "raman_active": true, "kinetic_energy": "N 90%", "motion": "stretches Ga–N"}, {"frequency_cm-1": 558, "symmetry": "A″ (∥ b)", "relative_intensity": 5, "raman_active": true, "kinetic_energy": "N 90%", "motion": "stretches Ga–N"}, {"frequency_cm-1": 559, "symmetry": "A′ (⊥ b)", "relative_intensity": 3, "raman_active": true, "kinetic_energy": "N 90%", "motion": "stretches Ga–N"}, {"frequency_cm-1": 563, "symmetry": "A′ (⊥ b)", "relative_intensity": 5, "raman_active": true, "kinetic_energy": "N 91%", "motion": "stretches Ga–N"}, {"frequency_cm-1": 564, "symmetry": "A″ (∥ b)", "relative_intensity": 2, "raman_active": true, "kinetic_energy": "N 91%", "motion": "stretches Ga–N"}, {"frequency_cm-1": 576, "symmetry": "A′ (⊥ b)", "relative_intensity": 0, "raman_active": true, "kinetic_energy": "N 89%", "motion": "stretches Ga–N"}, {"frequency_cm-1": 581, "symmetry": "A″ (∥ b)", "relative_intensity": 0, "raman_active": true, "kinetic_energy": "N 91%", "motion": "stretches Ga–N"}, {"frequency_cm-1": 586, "symmetry": "A″ (∥ b)", "relative_intensity": 0, "raman_active": true, "kinetic_energy": "N 91%", "motion": "stretches Ga–N"}, {"frequency_cm-1": 592, "symmetry": "A′ (⊥ b)", "relative_intensity": 7, "raman_active": true, "kinetic_energy": "N 88%", "motion": "stretches Ga–N"}, {"frequency_cm-1": 592, "symmetry": "A″ (∥ b)", "relative_intensity": 0, "raman_active": true, "kinetic_energy": "N 91%", "motion": "stretches Ga–N"}, {"frequency_cm-1": 598, "symmetry": "A′ (⊥ b)", "relative_intensity": 21, "raman_active": true, "kinetic_energy": "N 83%, Sc 15%", "motion": "stretches Sc–N and Ga–N"}, {"frequency_cm-1": 606, "symmetry": "A″ (∥ b)", "relative_intensity": 16, "raman_active": true, "kinetic_energy": "N 82%, Sc 17%", "motion": "stretches Sc–N"}, {"frequency_cm-1": 625, "symmetry": "A′ (⊥ b)", "relative_intensity": 0, "raman_active": true, "kinetic_energy": "N 95%", "motion": "stretches Ga–N"}, {"frequency_cm-1": 658, "symmetry": "A′ (⊥ b)", "relative_intensity": 0, "raman_active": true, "kinetic_energy": "N 97%", "motion": "stretches Ga–N"}, {"frequency_cm-1": 663, "symmetry": "A″ (∥ b)", "relative_intensity": 0, "raman_active": true, "kinetic_energy": "N 99%", "motion": "stretches Ga–N"}, {"frequency_cm-1": 666, "symmetry": "A′ (⊥ b)", "relative_intensity": 0, "raman_active": true, "kinetic_energy": "N 99%", "motion": "stretches Ga–N"}, {"frequency_cm-1": 675, "symmetry": "A′ (⊥ b)", "relative_intensity": 0, "raman_active": true, "kinetic_energy": "N 98%", "motion": "stretches Ga–N"}, {"frequency_cm-1": 681, "symmetry": "A″ (∥ b)", "relative_intensity": 0, "raman_active": true, "kinetic_energy": "N 99%", "motion": "stretches Ga–N"}, {"frequency_cm-1": 682, "symmetry": "A′ (⊥ b)", "relative_intensity": 0, "raman_active": true, "kinetic_energy": "N 98%", "motion": "stretches Ga–N"}, {"frequency_cm-1": 711, "symmetry": "A′ (⊥ b)", "relative_intensity": 0, "raman_active": true, "kinetic_energy": "N 99%", "motion": "stretches Sc–N"}]}, "structure": {"cell": {"a": 10.434, "b": 6.445, "c": 7.64, "beta": 133}, "sites": [["Sc", "2a", 0, 0, 0], ["Ga", "2a", 0.0884, 0, 0.6671], ["Ga", "2a", 0.504, 0, 0.0043], ["Ga", "2a", 0.5812, 0, 0.6645], ["Ga", "4b", 0.2518, 0.2526, 0.5012], ["Ga", "4b", 0.338, 0.248, 0.1709], ["N", "2a", 0.1984, 0, 0.9997], ["N", "2a", 0.2771, 0, 0.6679], ["N", "2a", 0.6937, 0, 0.0023], ["N", "2a", 0.7623, 0, 0.6538], ["N", "4b", 0.027, 0.2599, 0.1763], ["N", "4b", 0.4406, 0.2518, 0.5021]], "relaxed_in": "r²SCAN", "starting_structure": "an ordered model of a disordered alloy, made by putting other elements into a structure from the Materials Project or the Crystallography Open Database and relaxing it with the learned potential PET-OMat"}, "ground_state": {"method": "r²SCAN", "program": "dft", "energy_above_hull_meV_per_atom": 71, "magnetic_order": "none"}, "notes_on_the_results": {"notes": ["The Born charges, as means over directions and each element's atoms, are 3.02 for Sc, 2.71 for Ga and −2.75 for N."]}, "run_times": {"this_property": ["r²SCAN DFPT Γ-point phonons, permittivity and Born charges with their ground state (16 atoms, 96 k-points, further k-points of its own for the field's response): 2.6 min on 4 vCPUs (AMD EPYC 9R45)."]}}